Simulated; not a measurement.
{"formula": "Ca3Al2Si3O12", "space_group": "Ia-3d", "property": "the electronic and static permittivities, Born charges and optical vibrations at Γ", "method": {"name": "the dielectric response, starting from the crystal as relaxed in revPBE+D3", "program": "our DFT code", "run_in": "revPBE+D3", "as_run": ["Our DFT code calculated the response to a field and the vibrations at Γ by perturbation theory in revPBE+D3, for the relaxed crystal."], "by_quantity": ["birefringence: revPBE+D3, of the electrons alone, at long wavelengths; in size", "refractive index: revPBE+D3, of the electrons alone, at long wavelengths"], "in_general": "Perturbation theory gives the electronic permittivity and, except in most magnets, the Born charges. Where it can't take the ground state's functional, another stands in. Harmonic vibrations give the ions' part. Against measurements, r²SCAN's electronic permittivity was typically 5% off (HSE06's 2%), at worst 31% high or 66% low, and the top frequency 3%. Across 120 crystals, r²SCAN's static permittivity was typically 4% off below 20, and 21% above. Our DFT code gives the electrons' response and force constants. A repeat uses VASP. Our own scripts take slopes where runs give only forces or Berry phases, impose symmetry and sum rules, find the modes, and apply Gonze and Lee's formulas."}, "notes": ["Our DFT code calculated the response to a field and the vibrations at Γ by perturbation theory in revPBE+D3, for the relaxed crystal."], "values": {"electronic_permittivity": 3.22, "static_permittivity": 9.0, "refractive_index": 1.795, "birefringence": 0, "lowest_optical_vibration_at_Γ_in_cm⁻¹": 150, "highest_vibration_at_Γ_without_the_longitudinal_shift_in_cm⁻¹": 985, "highest_vibration_at_Γ_with_the_longitudinal_shift_in_cm⁻¹": 985}, "structure": {"cell": {"a": 11.868}, "sites": [["Ca", "24c", 0.125, 0, 0.25], ["Al", "16a", 0, 0, 0], ["Si", "24d", 0.375, 0, 0.25], ["O", "96h", 0.038, 0.0461, 0.6511]], "relaxed_in": "revPBE+D3", "starting_structure": "a measured one from the Crystallography Open Database"}, "notes_on_the_results": {"notes": ["Electronic permittivity ε∞, with the ions held: 3.22. Well below the gap and above the vibrations, the mean gives a refractive index of 1.795.", "Born charges in e, as means over directions: Ca +2.43 (principal values +2.11, +2.47 and +2.70), Al +3.20 (principal values +2.86, +3.37 and +3.37), Si +3.14, O −1.93 (principal values −2.50, −1.69 and −1.59).", "Static permittivity, with the ions free and the cell held: 9.01. Of the 5.78 that the ions add to the mean, 1.73 comes from the vibration at 429 cm⁻¹ (kinetic energy 47% Al, 34% O and 17% Ca), 1.45 from that at 380 cm⁻¹ (52% O and 39% Al) and 0.51 from that at 178 cm⁻¹ (41% O, 27% Ca, 16% Si and 16% Al). The lowest vibration that adds 0.1 or more is at 150 cm⁻¹ (71% Ca, 18% O and 11% Al), and adds 0.16. The polar vibrations' mean frequency, weighted by what each adds and taken over inverse squares, is 310 cm⁻¹.", "Optical vibrations at Γ, without the longitudinal shift, run from 150 to 985 cm⁻¹, and number 237. The lowest one's kinetic energy is 71% Ca, 18% O and 11% Al, and the highest one's 61% O and 39% Si. With the field that a long polar wave brings, the polar vibrations reach 978 cm⁻¹ at most, so the highest frequency is still the 985 of one that isn't polar."]}, "run_times": {"this_calculation": ["Our DFT code, revPBE+D3 DFPT Γ-point phonons, permittivity and Born charges with their ground state (80 atoms, 3×3×3 k-mesh, 3×3×3 k-mesh for the density and further k-points of its own for the field's response): 11 min on 16 vCPUs (Intel Xeon)."]}}